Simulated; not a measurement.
{"formula": "MgIn2S4", "space_group": "Imma", "property": "the elastic constants, and the bulk, shear and Young's moduli", "method": {"name": "small strains, starting from the crystal as relaxed in LAK", "program": "VASP 6.6.1", "run_in": "LAK", "as_run": ["VASP strained the relaxed crystal, in LAK."], "by_quantity": ["elastic constant C₁₁, elastic constant C₁₂, elastic constant C₁₃, elastic constant C₃₃, elastic constant C₄₄, elastic constant C₆₆: LAK; in the model cell's axes, which needn't be the real crystal's"], "in_general": "The cell is strained slightly along each independent direction, its atoms are relaxed, and the elastic constants are read from the stresses, in the ground state's own method and magnetic order. The moduli are Hill's means for a dense polycrystal at 0 K. They say how a perfect crystal gives at first, and nothing of when it yields or breaks. Our DFT code, VASP or ABINIT gives the forces and stresses, and our own scripts fit the constants to them. Outside our DFT code they also relax the atoms, and they correct VASP's stress for its cutoff.", "caveats": ["The real crystal is a cubic spinel that is mostly inverse, with Mg and In mixed on the octahedral sites. This is an ordered model of the wholly inverse one, in Imma, whose a and b axes lie at 45° to the cube's."]}, "notes": ["VASP strained the relaxed crystal, in LAK."], "structure": {"cell": {"a": 7.714, "b": 7.629, "c": 10.811}, "sites": [["Mg", "4a", 0, 0, 0], ["In", "4c", 0.25, 0.25, 0.25], ["In", "4e", 0, 0.25, 0.6161], ["S", "8h", 0, 0.0119, 0.2404], ["S", "8i", 0.2277, 0.25, 0.0079]], "relaxed_in": "LAK", "starting_structure": "a guess, made by putting its elements into the structure of NiFe2O4 from the Materials Project"}, "values": {"bulk_modulus_in_GPa": 74, "shear_modulus_in_GPa": 31, "Young's_modulus_in_GPa": 81}, "notes_on_the_results": {"notes": ["Elastic constants in GPa (atoms relaxed under strains of about 1%, x along a and y in the plane of a and b): C₁₁ = 130, C₁₂ = 35.2, C₁₃ = 63.0, C₂₂ = 120, C₂₃ = 62.0, C₃₃ = 98.3, C₄₄ = 43.9, C₅₅ = 45.8, C₆₆ = 17.2.", "A polycrystal, by Hill's mean: bulk modulus 74.2 GPa, shear modulus 30.7 GPa, Young's modulus 80.9 GPa, Poisson's ratio 0.32."]}, "run_times": {"this_calculation": ["The learned potential PET-OMat, finite-difference Hessian to precondition DFT's relaxation, 7 runs (14 atoms): 9 to 14 s each on 4 vCPUs, summing to 80 s.", "VASP, LAK relaxation in a fixed cell for the elastic constants, 7 runs (14 atoms, 72 k-points): from 7.2 min (3 steps) to 15 min (4 steps) on 16 vCPUs, summing to 68 min.", "Together these used 18 vCPU-hours."]}}